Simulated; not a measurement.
{"formula": "Cr3Fe2Si2", "space_group": "R3m", "property": "relaxed structure and formation energy", "method": {"name": "r²SCAN", "program": "dft", "known_error": "On magnetic metals in our tests, it missed measured formation enthalpies by 0.08 eV per atom and volumes by 2% on average. Its competing phases and elements may have used any of our builds. Put on one zero, their energies agreed within 0.13 meV per atom in nine of ten, but about one magnetic run in fifty ended in another state."}, "notes": ["A learned potential took the relaxation's first steps, and DFT finished it. No distortion of lower symmetry was looked for, except any that an order of spins or orbitals brings, so the crystal may be unstable against one.", "The hull is built from a list of measured and predicted phases of these elements, in the same method. Most of those were relaxed by a learned potential and then loosely by DFT, which in a few left the potential's cell as it was.", "In our tests the cohesive energies of 22 transition metals missed by 0.4 eV per atom on average, and a compound carries its elements' errors in proportion.", "The states at the Fermi level are averaged over about 0.1 eV.", "A label such as Cr1 counts that element's sites, in the structure's order.", "Our list of phases has no other structure of this formula, so none was compared.", "r²SCAN puts the magnetic metals Cr, Fe and Co too low in energy beside many of their compounds, so one that has been made can seem unstable, most of all where that element is among its competing phases. In our tests, the formation energies of CoSb, Co₂P, Zr₂Co, HfCo₂, FeGe, FeSi and Cr₃Si lay about 0.1 to 0.2 eV per atom above measured ones, but those of Pt's alloys with Cr or Fe (CrPt₃, FePt, FePt₃ and Fe₃Pt) lay about as far below.", "r²SCAN can give a metal moments that are too large, or that the real one lacks, and can choose the wrong order."], "structure": {"cell": {"a": 3.958, "c": 17.356}, "sites": [["Cr", "3a", 0, 0, 0], ["Cr", "3a", 0, 0, 0.2836], ["Cr", "3a", 0, 0, 0.5717], ["Fe", "3a", 0, 0, 0.1416], ["Fe", "3a", 0, 0, 0.718], ["Si", "3a", 0, 0, 0.4246], ["Si", "3a", 0, 0, 0.8555]], "relaxed_in": "r²SCAN", "before_relaxation": {"source": "a calculated one from the Open Quantum Materials Database", "space_group": "R3m", "cell": {"a": 3.924, "c": 17.21}, "sites": [["Cr", "3a", 0, 0, 0], ["Cr", "3a", 0, 0, 0.286], ["Cr", "3a", 0, 0, 0.5734], ["Fe", "3a", 0, 0, 0.1418], ["Fe", "3a", 0, 0, 0.7158], ["Si", "3a", 0, 0, 0.4281], ["Si", "3a", 0, 0, 0.857]]}}, "values": {"formation_energy_eV_per_atom": -0.064, "energy_above_hull_meV_per_atom": 134, "cohesive_energy_eV_per_atom": 4.23, "band_gap_eV": 0.0, "states_at_fermi_level_per_eV_per_atom": 0.61, "unenhanced_sommerfeld_coefficient_mJ_per_K2_per_mol_of_atoms": 1.44, "density_g_per_cm3": 6.85, "volume_Å3_per_atom": 11.21, "magnetic_order": "ferrimagnetic", "kind_of_order_is_decided_in_this_method": true, "net_moment_μB_per_formula_unit": 2.32, "dimensions_of_bonding": 3, "is_polar": true, "nearest_neighbours_Å": {"Fe–Si": 2.39, "Cr–Cr": 2.42}, "neighbours": {"Cr1": "6 Cr (3 at 2.44 and 3 at 2.82 Å), 4 Fe (3 at 2.45 and 1 at 2.46 Å) and 4 Si (1 at 2.51 and 3 at 2.78 Å)", "Cr2": "6 Cr (3 at 2.42 and 3 at 2.44 Å), 4 Si (1 at 2.45 and 3 at 2.82 Å) and 4 Fe (1 at 2.46 and 3 at 2.88 Å)", "Cr3": "6 Cr (3 at 2.42 and 3 at 2.82 Å), 4 Si (3 at 2.44 and 1 at 2.55 Å) and 4 Fe (1 at 2.54 and 3 at 2.84 Å)", "Fe1": "6 Si (3 at 2.43 and 3 at 2.45 Å), 5 Cr (2 at 2.46 and 3 at 2.84 Å) and 3 Fe at 2.77 Å", "Fe2": "4 Si at 2.39 Å, 7 Cr (3 at 2.45, 1 at 2.54 and 3 at 2.88 Å) and 3 Fe at 2.77 Å", "Si1": "6 Fe (3 at 2.39 and 3 at 2.45 Å), 5 Cr (1 at 2.45, 1 at 2.55 and 3 at 2.78 Å) and 3 Si at 2.84 Å", "Si2": "4 Fe (1 at 2.39 and 3 at 2.43 Å), 7 Cr (3 at 2.44, 1 at 2.51 and 3 at 2.82 Å) and 3 Si at 2.84 Å"}, "lowest_mixture_of_other_formulas": [{"formula": "Fe3Si", "space_group": "Pm-3n", "share_of_atoms": 0.381, "formation_energy_eV_per_atom": -0.217, "structure_is_from": "our own calculations"}, {"formula": "Cr3Si", "space_group": "Pm-3n", "share_of_atoms": 0.333, "formation_energy_eV_per_atom": -0.161, "structure_is_from": "the Materials Project"}, {"formula": "Cr5Si3", "space_group": "P6_3/mcm", "share_of_atoms": 0.286, "formation_energy_eV_per_atom": -0.216, "structure_is_by_analogy": true}], "energy_above_that_mixture_meV_per_atom": 134}, "notes_on_the_results": {"notes": ["The formation energy is relative to antiferromagnetic bcc Cr, ferromagnetic bcc Fe and diamond Si.", "The Fe₃Si in the mixture lies 15 meV per atom below a measured form, which is in space group Fm-3m (COD 9015475).", "The Cr₅Si₃ in the mixture lies 29 meV per atom below a measured form, which is in space group I4/mcm (COD 1527284)."]}, "run_times": {"relaxation_and_ground_state": ["The learned potential PET-OMat, first guess at the structure, which DFT may not use (7 atoms): 11 s on 4 vCPUs (AMD EPYC).", "r²SCAN single point, 2 runs (7 atoms, spin-polarised): 42 s (392 k-points, light settings) and 87 s (196 k-points) on 4 vCPUs (AMD EPYC).", "r²SCAN relaxation, 5 runs (spin-polarised): from 10 s (7 atoms, 500 k-points, 7 steps) to 48 s (14 atoms, 240 k-points, 9 steps) on 16 vCPUs (AMD EPYC), summing to 2.3 min.", "r²SCAN single point, 31 runs: from 6 s (7 atoms, 392 k-points, light settings) to 47 s (7 atoms, 1,350 k-points, spin-polarised) on 4 vCPUs, summing to 10 min.", "r²SCAN single point, 16 runs (14 atoms, spin-polarised): from 11 s to 23 s (both of those: 196 k-points, light settings) on 16 vCPUs (AMD EPYC), summing to 4.5 min.", "r²SCAN single point with band energies (7 atoms, 1,350 k-points, bands at 300 k-points, spin-polarised): 17 s on 16 vCPUs (AMD EPYC).", "Together these used 2.7 vCPU-hours."]}}